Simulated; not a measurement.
{"formula": "Ti2Fe3Ge2", "space_group": "R3m", "property": "optical response and colour of a metal", "method": {"name": "r²SCAN", "program": "dft", "known_error": "In our tests on 21 metals, its reflectance near 633 nm missed the measured one by 4 percentage points in the median, but by 19 to 28 in copper, TiN and AuAl₂, and in an earlier test by 38 in VN."}, "notes": ["The spectrum is that of independent particles, without local fields or spin–orbit coupling. The free electrons' damping isn't calculated, but taken as 0.1 eV. The transitions between bands are smeared by 0.1 eV, and their lifetimes, which would smooth peaks and dips, are left out.", "A reflectance is a flat surface's at normal incidence, and the colour is that of its mirror reflection in daylight. They and ε are means over polarisations. The film is free-standing and has that mean ε, and the sunlight is AM1.5G. The sphere is far smaller than the wavelength, and a value for a range is a mean over photon energy.", "These are the figures of the magnetic order that is given, and can change much with that order. The plasma energy and colour can be far off if the moments are false.", "The remaining notes are on the crystal's structure and ground state.", "r²SCAN puts the magnetic metals Cr, Fe and Co too low in energy beside many of their compounds, so one that has been made can seem unstable, most of all where that element is among its competing phases.", "r²SCAN can give a metal moments that are too large, or that the real one lacks, and can choose the wrong order."], "caution": "Some of these results are doubtful; see the notes after them.", "structure": {"cell": {"a": 4.077, "c": 19.549}, "sites": [["Ti", "3a", 0, 0, 0], ["Ti", "3a", 0, 0, 0.4841], ["Fe", "3a", 0, 0, 0.1236], ["Fe", "3a", 0, 0, 0.6141], ["Fe", "3a", 0, 0, 0.8714], ["Ge", "3a", 0, 0, 0.2468], ["Ge", "3a", 0, 0, 0.741]], "relaxed_in": "r²SCAN", "starting_structure": "a calculated one from the Open Quantum Materials Database"}, "values": {"unscreened_plasma_energy_of_free_electrons_eV": null, "polarisation_of_plasmon_and_onset": "none, as they are those of the mean ε", "lowest_plasmon_eV": null, "interband_onset_eV": null, "reflectance_percent": {"450 nm": 51, "550 nm": 51, "633 nm": 51, "650 nm": 50}, "permittivity_at_633_nm": {"ε1": 13, "ε2": 22}, "interband_ε2": {"0.5 eV": 40, "0.75 eV": 42, "1 eV": 32, "1.25 eV": 27, "1.5 eV": 25, "2 eV": 23, "3 eV": 20, "5 eV": 11}, "colour_CIELAB": {"L*": 77, "a*": 0, "b*": 0, "C*": 0}, "sunlight_absorbed_by_an_opaque_piece_percent": 47, "daylight_through_a_10_nm_film_percent": 19, "width_of_hyperbolic_range_eV": 0.0, "absorption_of_a_small_sphere_in_water_um2_per_um3": {"400 to 700 nm": 9.5, "700 to 1350 nm": 4.0}, "mean_interband_ε2_from_800_to_2500_nm": 33}, "ground_state": {"method": "r²SCAN", "program": "dft", "energy_above_hull_meV_per_atom": 190, "magnetic_order": "ferromagnetic", "kind_of_order_is_decided_in_this_method": false}, "notes_on_the_results": {"notes": ["In this method it is a semimetal, whose few free carriers depend on how the Fermi level is smeared. Their plasma energy comes out about 1.5 eV (1.4 across c and 1.6 along c), which is too rough to count as a value, and the plasmon gets none either.", "Up to 8 eV, the mean ε₂ of the transitions between bands has a local peak of 43 at 0.8 eV. It is already over 1 at 0.3 eV, the lowest energy that is looked at, so no onset is given.", "The absorption of a small sphere of it in water has no strong, clear peak between 0.5 and 5 eV, but rises to 51 μm² per μm³ by 5 eV. The sphere's plasmon needs ε₁ near −3.5 and a small ε₂.", "From 3.29 eV to 3.66 eV, ε₁ is negative for one polarisation and positive for another. But to count as hyperbolic it has to be larger in size than ε₂ in both, and no such range is 0.05 eV wide. Within that stretch it comes nearest at 3.34 eV, where ε is 1.2 + 19i across c and −1.4 + 22i along c.", "The remaining notes are on the crystal's structure and ground state.", "The magnetic order is undecided, since the lowest states are too close to rank with confidence."]}, "run_times": {"this_property": ["r²SCAN single point with independent-particle optics (7 atoms, 864 k-points, 106 bands, k·p interpolation between the k-points, spin-polarised): 5.0 min on 4 vCPUs (Intel Xeon)."]}}